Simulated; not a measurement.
{"formula": "BaPdO(AsO4)", "space_group": "C2/c", "property": "orbital make-up of the electronic states", "method": {"name": "r²SCAN, with Löwdin's projections of the states", "program": "our DFT code", "known_error": "In our tests on 61 crystals, our DFT code and VASP agreed within 0.05 eV on a centre and 1 point on a share nine times in ten, but another choice of orbitals often changes a share by 10 to 60% of itself, and typically moves a centre by 0.1 eV, or by 0.3 for an early metal's d and 0.7 for a metal's p."}, "notes": ["Our DFT code projects the states on free atoms' orbitals, made orthogonal by Löwdin's method, and our own script averages over energy, so counts and shares are approximate.", "A shell's centre is the mean energy of the middle 80% of its filled states, over all its element's atoms, and its marks are the means around their 10% and 90% points. Its count includes its share of the bonds, so a formally empty shell has one too.", "What a shell has below the lowest energy that is counted, as in the 2s bands of N, O and F, is left out, so its count can be short.", "Energies are from the valence-band top, and states are counted down to −12 eV, or −17 for Ba 5p and As 4s. A shell may have gaps between its marks, so its centre is a mean and needn't be a level. Weight in a distant band can pull a mark far out, and the centre too.", "The shares of the highest filled and the lowest empty state are means over any states that are degenerate with them. Those within 0.3 eV can differ, since a flatter band nearby can outweigh that state.", "The rest of the states lies in shells that aren't named, such as most elements' outer s, or in no orbital, as between the atoms. Most metals' empty p shells aren't projected on, so their neighbours' counts and shares take in part of that weight.", "The empty d shell of Ba is projected on for the shares, and not for the counts.", "The d shell of Ba is wide enough to take in part of the neighbours' states, so its weight in the filled states can be too high.", "These states are calculated without spin–orbit coupling, which would split Ba 5p.", "The remaining notes are on the crystal's structure and ground state.", "r²SCAN can choose the wrong magnetic order, or give one to a crystal that really has none."], "caution": "The crystal's structure or ground state is in some doubt; see the notes after the results.", "structure": {"cell": {"a": 7.563, "b": 9.65, "c": 6.957, "beta": 103.92}, "sites": [["Ba", "4e", 0, 0.357, 0.25], ["Pd", "4a", 0, 0, 0], ["As", "4e", 0, 0.7161, 0.25], ["O", "4e", 0, 0.0752, 0.25], ["O", "8f", 0.1215, 0.1802, 0.6257], ["O", "8f", 0.135, 0.3865, 0.9175]], "relaxed_in": "r²SCAN", "starting_structure": "a calculated one from the Alexandria database"}, "values": {"filled_shells": {"Ba 5p": {"electrons_per_atom": 5.9, "centre_eV": -10.55, "lower_mark_eV": -10.7, "upper_mark_eV": -9.4}, "Pd 4d": {"electrons_per_atom": 8.2, "centre_eV": -2.5, "lower_mark_eV": -5.7, "upper_mark_eV": -0.3}, "As 4s": {"electrons_per_atom": 0.5, "centre_eV": -8.46, "lower_mark_eV": -9.1, "upper_mark_eV": -7.1}, "As 4p": {"electrons_per_atom": 1.2, "centre_eV": -4.81, "lower_mark_eV": -6.1, "upper_mark_eV": -2.5}, "O 2p": {"electrons_per_atom": 5.0, "centre_eV": -2.81, "lower_mark_eV": -6.2, "upper_mark_eV": -0.7}}, "shares_within_0.3_eV_of_the_valence_band_top_percent": {"O 2p": 47, "Pd 4d": 46, "Ba 5d": 1, "the rest": 6}, "shares_within_0.3_eV_of_the_conduction_band_bottom_percent": {"Pd 4d": 48, "O 2p": 48, "Ba 5d": 1, "the rest": 3}, "shares_of_the_highest_filled_state_percent": {"O 2p": 47, "Pd 4d": 46, "the rest": 7}, "shares_of_the_lowest_empty_state_percent": {"Pd 4d": 52, "O 2p": 44, "Ba 5d": 1, "the rest": 3}}, "ground_state": {"method": "r²SCAN", "program": "our DFT code", "energy_above_hull_meV_per_atom": 76, "magnetic_order": "antiferromagnetic"}, "notes_on_the_results": {"notes": ["The highest energy at which Ba 5p holds most of the states is −10.38 eV, and the next band begins 1.65 eV above that.", "The remaining notes are on the crystal's structure and ground state.", "In r²SCAN, a gap as narrow as this crystal's is often half the real one, or less."]}, "run_times": {"this_property": ["Our DFT code, r²SCAN single point with density of states, 2 runs (16 atoms, 5×5×5 k-mesh, 800-point k-mesh for the density of states, spin-polarised): 2.0 to 2.3 min each on 16 vCPUs (AMD EPYC).", "Of these, the runs added for the analysis of the shells (methods run: r²SCAN) used 36 vCPU-minutes.", "Of these, the runs added for the analysis of the band edges (methods run: r²SCAN) used 32 vCPU-minutes.", "A calculation may also rest on runs that weren't added for it."]}}